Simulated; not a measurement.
{"formula": "Gd4U2O11", "space_group": "C2", "property": "magnetic ordering temperature, exchange couplings and magnons", "method": {"name": "r²SCAN+U (U = 1 eV on uranium) fit to collinear orders' energies, with a classical Monte Carlo", "program": "The DFT code and UppASD 6.0.2", "known_error": "Our tests had too few crystals with such spins to give its error."}, "notes": ["These values belong to the calculated collinear order, which may well not be the real one, and another order would have others.", "The couplings are from the energies of collinear orders, with the relaxed crystal held. 32 runs were made, in cells of up to 34 atoms. The k-meshes have 18 to 36 points.", "The Curie–Weiss temperature is much rougher than an ordering temperature, and can have the wrong sign where couplings compete.", "The model leaves out the spins' dipolar energy, which matters where they order at a few kelvin.", "With a U the couplings and magnons may still be too strong. Classical spins order too low, which can hide that in the temperature.", "An element's sites are numbered as they come in the structure.", "The remaining notes are on the crystal's structure and ground state.", "The ground state's moments on uranium are the spins alone, without the orbital moments that spin–orbit coupling brings. The real moments on uranium, and their order, may be quite different, or they may vanish.", "In our tests on UO₂, CeO₂ and CeF₃, the gap in r²SCAN+U was about 1 to 3 eV too narrow (against the measured gaps in Chen and Kaltsoyannis, J. Phys. Chem. C 126, 11426, 2022; Lukens et al., Chemical Science, 2023; and Itoh et al., Journal of Luminescence, 2009).", "With spin–orbit coupling a gap in r²SCAN+U is usually too narrow, so it needn't be nearer the real one than the gap without.", "r²SCAN+U can choose the wrong magnetic order, or give one to a crystal that really has none."], "caution": "Some of these results are doubtful; see the notes after them.", "structure": {"cell": {"a": 12.389, "b": 5.431, "c": 7.476, "beta": 107.76}, "sites": [["Gd", "4c", 0.003, 0, 0.242], ["Gd", "4c", 0.1788, 0.4498, 0.5842], ["U", "4c", 0.1578, 0.4948, 0.0708], ["O", "2a", 0, 0.2671, 0], ["O", "2a", 0, 0.7435, 0], ["O", "2b", 0, 0.2298, 0.5], ["O", "4c", 0.1364, 0.6876, 0.8108], ["O", "4c", 0.1552, 0.7327, 0.3435], ["O", "4c", 0.173, 0.2457, 0.3005], ["O", "4c", 0.1843, 0.2037, 0.8626]], "relaxed_in": "r²SCAN+U (U = 1 eV on uranium)", "starting_structure": "a guess, made by putting other elements into another crystal's structure, and relaxing or resizing it with learned potentials"}, "values": {"curie_temperature_K": null}, "ground_state": {"method": "r²SCAN+U", "program": "dft", "energy_above_hull_meV_per_atom": 50, "magnetic_order": "ferrimagnetic", "kind_of_order_is_decided_in_this_method": false}, "notes_on_the_results": {"notes": ["Because of the f moments of U, none of the figures below is given as a value.", "They are fitted to E = −Σ J e·e over pairs of unit vectors, so a positive J favours parallel spins. There are 20 couplings, out to 4.2 Å, which take in those of longer bonds. Of the couplings, 3 are too small to tell from none, and taken as none. The fit misses the energies by 0.04 meV per spin, where those energies span 3.5 meV per spin. The spins are Gd1 7.0, Gd2 7.0 and U 1.0 μB, by the orders' net moments. Spin–orbit coupling is left out, and the functional describes the f moments of U badly, so what follows may be far from the truth.", "The chief couplings in meV, each with the first atom's number of such neighbours and how their spins lie: Gd1–Gd1 −0.90 (1 at 3.60 Å, parallel), −0.12 (1 at 3.88 Å, parallel); Gd2–Gd2 −0.57 (2 at 3.66 Å, parallel); Gd1–U +0.32 (1 at 3.72 Å, opposed), +0.40 (1 at 3.75 Å, opposed), −0.33 (1 at 3.75 Å, opposed), −1.06 (1 at 3.79 Å, opposed), +0.11 (1 at 4.07 Å, opposed); Gd1–Gd2 −0.64 (1 at 3.72 Å, opposed), −0.48 (1 at 3.77 Å, opposed), −0.56 (1 at 3.81 Å, opposed), −0.21 (1 at 4.10 Å, opposed), −0.28 (1 at 4.18 Å, opposed); U–U +1.62 (1 at 3.73 Å, parallel), +1.95 (2 at 3.90 Å, parallel); Gd2–U −0.31 (1 at 3.77 Å, parallel), +0.27 (1 at 4.04 Å, parallel).", "All of one atom's couplings add up to: Gd1 +1.72, Gd2 +1.00, U +6.04 meV. In such a sum each counts as positive where it favours this order. In the model, parallel spins lie 1.8 meV per spin above this order, with the structure held.", "Cooled in UppASD, the model ends in a spiral or canted state, 0.30 meV per spin below this order. That gain is 17.2% of the cooled state's energy. In that state the Gd1–Gd1 pairs at 3.60 Å that are parallel in this order have a mean cosine of −0.83, and the Gd2–Gd2 pairs at 3.66 Å that are parallel in this order have a mean cosine of −0.49.", "In a classical Monte Carlo (UppASD) the cooled state orders at 8.2 K, against 22 K in mean field. That state isn't the collinear order that was calculated. The Curie–Weiss temperature is −13 K for these classical spins. In a ferrimagnet the Curie–Weiss temperature describes only the susceptibility far above the transition, and says little about the transition itself.", "With the same couplings, quantum spins that all had one S would have mean-field and Curie–Weiss temperatures (S + 1)/S times as large as these classical ones. But the model's moments differ in size, and if the real spins do too, no such factor holds.", "The remaining notes are on the crystal's structure and ground state.", "The magnetic order is undecided, since the lowest states are too close to rank with confidence."]}, "run_times": {"this_property": ["r²SCAN+U single point, 11 runs (17 atoms, 36 k-points, spin-polarised): 1.8 to 4.2 min each on 4 vCPUs (Intel Xeon), summing to 36 min.", "r²SCAN+U single point, 21 runs (34 atoms, spin-polarised): from 56 s (24 k-points) to 7.6 min (18 k-points) on 16 vCPUs, summing to 47 min.", "UppASD, classical Heisenberg Monte Carlo temperature scan with the model's ground state (6 spins and 31 couplings per cell, supercells of some thousands of spins): 34 s on 16 vCPUs (AMD EPYC).", "Together these used 15 vCPU-hours."]}}